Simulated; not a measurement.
{"formula": "HfFeGe", "space_group": "I4/mmm", "property": "Bader charges", "method": {"name": "r²SCAN, with Bader's analysis of the density", "program": "our DFT code", "known_error": "In our tests on over 100 crystals, our DFT code's and VASP's mean charges of an element differed by 0.01 e in the median, and by about 0.3 e at most, in perchlorates, where our DFT code's match a calculation with all the electrons."}, "notes": ["A Bader charge is not an oxidation state: in a salt it's usually smaller, and in an alloy it also counts how the atoms share the space.", "Our own script averages the atoms' charges, and gives any maximum of the density on a bond between two like atoms of a non-metal or metalloid to those atoms.", "Electrons between the atoms, as in an electride, count as an atom's unless the density has a maximum there.", "The values leave out spin–orbit coupling.", "The remaining notes are on the crystal's structure and ground state.", "r²SCAN puts the magnetic metals Cr, Fe and Co too low in energy beside many of their compounds, so one that has been made can seem unstable, most of all where that element is among its competing phases.", "r²SCAN can give a metal moments that are too large, or that the real one lacks, and can choose the wrong order."], "caution": "The crystal's structure or ground state is in some doubt; see the notes after the results.", "structure": {"cell": {"a": 3.734, "c": 13.752}, "sites": [["Hf", "4e", 0, 0, 0.1716], ["Fe", "4c", 0, 0.5, 0], ["Ge", "4e", 0, 0, 0.3737]], "relaxed_in": "r²SCAN", "starting_structure": "a calculated one from the Alexandria database"}, "values": {"mean_charges_e": {"Hf": 1.44, "Fe": 0.04, "Ge": -1.48}, "mean_basin_volumes_Å3": {"Hf": 14.8, "Fe": 12.9, "Ge": 20.3}}, "ground_state": {"method": "r²SCAN", "program": "our DFT code", "energy_above_hull_meV_per_atom": 9, "magnetic_order": "ferromagnetic"}, "notes_on_the_results": {"notes": ["The remaining notes are on the crystal's structure and ground state.", "The crystal lies 9 meV per atom above another structure of this formula, one from our own calculations in space group Pnma."]}, "run_times": {"this_property": ["Our DFT code, r²SCAN single point with Bader charges (6 atoms, 1,024 k-points, spin-polarised): 1.9 min on 4 vCPUs (Intel Xeon)."]}}